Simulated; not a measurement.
{"formula": "Ag2CdSiTe2Se2", "space_group": "Fmm2", "property": "band gap under pressure", "method": {"name": "r²SCAN+rVV10, from cells of slightly less and more volume with the shape and atoms relaxed, at 0 K", "program": "dft", "known_error": "In our tests of r²SCAN on nine mostly stiff crystals without moments, the gap's dE/d ln V was on average 1.0 eV from the measured one and its dE/dP 7 meV per GPa, though a soft crystal's error per GPa can be many times that."}, "notes": ["The slopes leave out spin–orbit coupling, which can change them.", "The remaining notes are on the crystal's structure and ground state.", "r²SCAN+rVV10 puts Cu's and Ag's filled d levels too high, so such a compound's gap is typically 0.6 to 1.1 eV too narrow, and can close."], "values": {"gap_slope_with_pressure_meV_per_GPa": 44.1, "gap_slope_with_log_volume_eV": -2.28, "least_direct_gap_slope_with_log_volume_eV": -2.19, "hydrostatic_bulk_modulus_GPa": 51.6}, "structure": {"cell": {"a": 8.439, "b": 8.712, "c": 12.215}, "sites": [["Ag", "8b", 0.25, 0.25, 0], ["Cd", "4a", 0, 0, 0.2311], ["Si", "4a", 0, 0, 0.7289], ["Te", "8c", 0, 0.2275, 0.8553], ["Se", "8d", 0.2205, 0, 0.6175]], "relaxed_in": "r²SCAN+rVV10", "starting_structure": "a calculated one from the Open Quantum Materials Database"}, "ground_state": {"method": "r²SCAN+rVV10", "program": "dft", "energy_above_hull_meV_per_atom": 70, "band_gap_eV": 0.43, "band_gap_with_spin_orbit_eV": 0.41, "magnetic_order": "none"}, "notes_on_the_results": {"notes": ["With 2% less and more volume (steps of 0.02 in ln V), and the shape and atoms relaxed, the pressure changes by +1.08 and −0.98 GPa, which is a bulk modulus of 51.6 GPa. Each 1% of volume changes a by 0.38%, b by 0.27% and c by 0.35%.", "The r²SCAN+rVV10 gap changes by +47 meV when squeezed and by −44 meV when stretched, so dE/d ln V is −2.28 eV and dE/dP is 44.1 meV per GPa.", "The least direct gap changes by +45 meV when squeezed and by −42 meV when stretched, so its dE/d ln V is −2.19 eV and its dE/dP is 42.4 meV per GPa."]}, "run_times": {"this_property": ["r²SCAN+rVV10 relaxation in a fixed cell, 6 runs (8 atoms, 180 k-points): from 15 s (3 steps) to 30 s (6 steps) on 16 vCPUs (AMD EPYC), summing to 2.1 min.", "r²SCAN+rVV10 single point with band energies, 3 runs (8 atoms): from 27 s (5×5×5 k-mesh, bands at 33 k-points) to 27 s (96 k-points, bands at 41 k-points) on 4 vCPUs (AMD EPYC), summing to 81 s.", "Together these used 39 vCPU-minutes."]}}